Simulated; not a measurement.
{"formula": "Sr3ZnSi2", "space_group": "P2_1/c", "property": "spin–orbit splittings at the band edges", "method": {"name": "r²SCAN with spin–orbit coupling", "program": "dft", "known_error": "In our tests on 11 semiconductors with no atom heavier than tellurium, r²SCAN's split-off energies were typically 5% under the measured ones (in Carrier and Wei, arXiv:cond-mat/0403409), while its gaps are usually too narrow, and its spin splittings have had only one test against measurement (Sakano et al., arXiv:1205.3005)."}, "notes": ["The bands, and so the gap, were made self-consistent with spin–orbit coupling, with no atom moved.", "The crystal has an inversion, which with time reversal keeps every level twofold, so no band's spins are split."], "values": {"r²SCAN_gap_without_the_coupling_eV": 0.82, "r²SCAN_gap_with_the_coupling_eV": 0.82, "valence_top_at": "Γ", "conduction_bottom_at": "Γ", "valence_spin_splitting_meV": 0, "valence_spin_splitting_coefficient_α_eV_Å": 0, "conduction_spin_splitting_meV": 0, "conduction_spin_splitting_coefficient_α_eV_Å": 0}, "structure": {"cell": {"a": 7.797, "b": 10.721, "c": 10.037, "beta": 109.55}, "sites": [["Sr", "4e", 0.2131, 0.2252, 0.3099], ["Sr", "4e", 0.2601, 0.56, 0.5251], ["Sr", "4e", 0.2849, 0.5321, 0.1116], ["Zn", "4e", 0.2695, 0.6807, 0.8224], ["Si", "4e", 0.0365, 0.5392, 0.7675], ["Si", "4e", 0.4681, 0.2079, 0.1221]], "relaxed_in": "r²SCAN", "starting_structure": "a calculated one from the Alexandria database"}, "ground_state": {"method": "r²SCAN", "program": "dft", "energy_above_hull_meV_per_atom": 80, "magnetic_order": "none"}, "notes_on_the_results": {"notes": ["Without the coupling, the conduction edge at Γ has three levels within 288 meV. With it, the second pair of levels there lies 193 meV higher than the first, and the third 288 meV higher. The closest fit to one threefold level has a split-off energy of 2.3 meV. That doesn't count as a value, since unrelated levels can fit so small an energy by chance.", "Without the coupling, the valence edge isn't a threefold level that lies clear of the other bands, so it gets no split-off energy.", "The remaining notes are on the crystal's structure and ground state.", "At its size, the gap in r²SCAN is typically 20 to 40% too narrow, by our tests, and can be under half the real one."]}, "run_times": {"this_property": ["r²SCAN+SOC single point with band energies (24 atoms, 24 k-points, with a search for the band edges over many further k-points): 40 s on 16 vCPUs (AMD EPYC)."]}}